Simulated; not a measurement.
{"formula": "MgO", "space_group": "Ibam", "property": "orbital make-up of the electronic states", "method": {"name": "r²SCAN, with Löwdin's projections of the states", "program": "our DFT code", "known_error": "In our tests on 61 crystals, our DFT code and VASP agreed within 0.05 eV on a centre and 1 point on a share nine times in ten, but another choice of orbitals often changes a share by 10 to 60% of itself, and typically moves a centre by 0.1 eV, or by 0.3 for an early metal's d and 0.7 for a metal's p."}, "notes": ["Our DFT code projects the states on free atoms' orbitals, made orthogonal by Löwdin's method, and our own script averages over energy, so counts and shares are approximate.", "A shell's centre is the mean energy of the middle 80% of its filled states, over all its element's atoms, and its marks are the means around their 10% and 90% points. Its count includes its share of the bonds, so a formally empty shell has one too.", "What a shell has below the lowest energy that is counted, as in the 2s bands of N, O and F, is left out, so its count can be short.", "Energies are from the valence-band top, and states are counted down to −12 eV. A shell may have gaps between its marks, so its centre is a mean and needn't be a level. Weight in a distant band can pull a mark far out, and the centre too.", "The shares of the highest filled and the lowest empty state are means over any states that are degenerate with them. Those within 0.3 eV can differ, since a flatter band nearby can outweigh that state.", "The remaining notes are on the crystal's structure and ground state.", "The gap in r²SCAN is typically 20 to 30% too narrow, by our tests."], "caution": "Some of these results are doubtful; see the notes after them.", "values": {"filled_shells": {"O 2p": {"electrons_per_atom": 5.5, "centre_eV": -1.77, "lower_mark_eV": -3.5, "upper_mark_eV": -0.5}}, "shares_within_0.3_eV_of_the_valence_band_top_percent": {"O 2p": 98, "the rest": 2}, "shares_within_0.3_eV_of_the_conduction_band_bottom_percent": {"O 2p": 3, "the rest": 97}, "shares_of_the_highest_filled_state_percent": {"O 2p": 99, "the rest": 1}, "shares_of_the_lowest_empty_state_percent": {"the rest": 100}}, "structure": {"cell": {"a": 6.121, "b": 14.406, "c": 4.159}, "sites": [["Mg", "8j", 0.1642, 0.1899, 0], ["Mg", "8j", 0.1662, 0.4293, 0], ["O", "8j", 0.1649, 0.8099, 0], ["O", "8j", 0.1703, 0.5706, 0]], "relaxed_in": "r²SCAN", "starting_structure": "a calculated one from the Alexandria database"}, "ground_state": {"method": "r²SCAN", "program": "our DFT code", "energy_above_hull_meV_per_atom": 105, "magnetic_order": "none"}, "notes_on_the_results": {"notes": ["The rest of the states lies in shells that aren't named, such as most elements' outer s, or in no orbital, as between the atoms. At the conduction-band bottom it is so large that the named shells are a poor description. Most metals' empty p shells aren't projected on, so their neighbours' counts and shares take in part of that weight.", "The remaining notes are on the crystal's structure and ground state.", "The crystal lies 105 meV per atom above another structure of this formula, a measured one (COD 9006768) in space group Fm-3m."]}, "run_times": {"this_property": ["Our DFT code, r²SCAN single point with density of states (16 atoms, 7×7×7 k-mesh, 14×14×14 k-mesh for the density of states): 29 s on 16 vCPUs (AMD EPYC)."]}}